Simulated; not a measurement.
{"formula": "Sr(HF2)F", "space_group": "P2_1/c", "property": "relaxed structure and formation energy", "method": {"name": "r²SCAN", "program": "dft", "known_error": "On oxides and halides in our tests, it missed measured formation enthalpies by 0.07 eV per atom and volumes by 1% on average. Its competing phases and elements may have used any of our builds. Put on one zero, their energies agreed within 0.13 meV per atom in nine of ten, but about one magnetic run in fifty ended in another state."}, "notes": ["The hull is built from a list of measured and predicted phases of these elements, in the same method. Most of those were relaxed by a learned potential and then loosely by DFT, which in a few left the potential's cell as it was.", "The formation energy leaves out zero-point energy, which matters with so much hydrogen.", "A label such as F1 counts that element's sites, in the structure's order.", "The formation energy is relative to fcc Sr (ferromagnetic in r²SCAN, unlike the real metal; the moments lower that metal by about 8 meV per Sr atom), H₂ molecules and F₂ molecules.", "Our list of phases has no other structure of this formula, so none was compared.", "The gap of a halide in r²SCAN is typically 25 to 35% too narrow, by our tests."], "caution": "Some of these results are doubtful; see the notes after them.", "structure": {"cell": {"a": 4.975, "b": 6.696, "c": 8.683, "beta": 110.2}, "sites": [["Sr", "4e", 0.1515, 0.1464, 0.2071], ["H", "4e", 0.2782, 0.5685, 0.062], ["F", "4e", 0.1042, 0.151, 0.9225], ["F", "4e", 0.2427, 0.6145, 0.9325], ["F", "4e", 0.3319, 0.5241, 0.1984]], "relaxed_in": "r²SCAN", "before_relaxation": {"source": "a calculated one from the Alexandria database", "space_group": "P2_1/c", "cell": {"a": 5.882, "b": 6.37, "c": 8.893, "beta": 113.25}, "sites": [["Sr", "4e", 0.1743, 0.1538, 0.2037], ["H", "4e", 0.2905, 0.5582, 0.0573], ["F", "4e", 0.1146, 0.1357, 0.9159], ["F", "4e", 0.1962, 0.6103, 0.9254], ["F", "4e", 0.3941, 0.5008, 0.1914]]}}, "values": {"formation_energy_eV_per_atom": -3.186, "energy_above_hull_meV_per_atom": 50, "cohesive_energy_eV_per_atom": 4.54, "band_gap_eV": 7.56, "gap_is_direct": false, "least_direct_gap_eV": 7.58, "density_g_per_cm3": 3.56, "volume_Å3_per_atom": 13.57, "magnetic_order": "none", "dimensions_of_bonding": 3, "is_polar": false, "nearest_neighbours_Å": {"H–F": 1.12, "Sr–F": 2.39}, "neighbours": {"Sr": "8 F at 2.39 to 2.91 Å", "H": "2 F at 1.12 and 1.16 Å (176° apart)", "F1": "3 Sr (1 at 2.39, 1 at 2.40 and 1 at 2.42 Å)", "F2": "1 H at 1.12 Å and 2 Sr at 2.50 and 2.54 Å (Sr–F–Sr 100°)", "F3": "1 H at 1.16 Å and 3 Sr (1 at 2.55, 1 at 2.69 and 1 at 2.91 Å)"}, "shortest_distances_of_other_pairs_Å": {"Sr–Sr": 3.85}, "lowest_mixture_of_other_formulas": [{"formula": "Sr(HF2)2", "space_group": "Fddd", "share_of_atoms": 0.7, "formation_energy_eV_per_atom": -2.805, "structure_is_by_analogy": true}, {"formula": "SrF2", "space_group": "Fm-3m", "share_of_atoms": 0.3, "formation_energy_eV_per_atom": -4.24, "structure_is_from": "the Materials Project"}], "energy_above_that_mixture_meV_per_atom": 50}, "measured": ["Measured on SrF2(HF) (phase not stated): density 3.999 g/cm³."], "notes_on_the_results": {"notes": ["DFT reaches this structure both by itself and after a learned potential has taken the relaxation's first steps. No distortion of lower symmetry was looked for, except any that an order of spins or orbitals brings, so the crystal may be unstable against one.", "The crystal's relaxation moved far from the starting structure.", "Through its 8 F, Sr shares faces with 2 Sr, an edge with 1 Sr, and corners with 6 Sr.", "No moments survive from a start with parallel spins.", "The band gap is indirect, from the zone-boundary point k = (0.5, 0, 0) to Γ. The least direct gap lies at Γ. Here k is in the reciprocal axes of the conventional cell."]}, "run_times": {"relaxation_and_ground_state": ["The learned potential PET-MAD, first guess at the structure, which DFT may not use (20 atoms): 16 s on 4 vCPUs (AMD EPYC).", "r²SCAN single point, 3 runs (20 atoms): from 11 s (30 k-points, spin-polarised) to 16 s (144 k-points) on 4 vCPUs (AMD EPYC), summing to 39 s.", "r²SCAN relaxation, 2 runs (20 atoms): 8 s (36 k-points, 9 steps) and 8 s (24 k-points, 11 steps) on 16 vCPUs.", "r²SCAN relaxation, 2 runs (20 atoms, 2 steps): 7 s (24 k-points) and 8 s (36 k-points) on 4 vCPUs.", "r²SCAN single point with band energies, 2 runs (20 atoms, 36 k-points): 7 s (bands at 30 k-points) and 15 s (bands at 99 k-points) on 4 vCPUs (AMD EPYC).", "Together these used 10 vCPU-minutes."]}}